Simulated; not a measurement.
{"formula": "Cu2BCl6", "space_group": "Ibam", "property": "relaxed structure and formation energy", "method": {"name": "r²SCAN+U+rVV10 (U = 3 eV on Cu)", "program": "dft", "known_error": "On oxides, oxysalts and halides of mono- and divalent Cu in our tests, each left out of the fit of its elements' energies, it missed measured formation enthalpies by 0.02 eV per atom on average. Its competing phases and elements may have used any of our builds. Put on one zero, their energies agreed within 0.13 meV per atom in nine of ten, but about one magnetic run in fifty ended in another state."}, "notes": ["A learned potential took the relaxation's first steps, and DFT finished it. No distortion of lower symmetry was looked for, except any that an order of spins or orbitals brings, so the crystal may be unstable against one.", "The hull is built from a list of measured and predicted phases of these elements, in the same method. Most of those were relaxed by a learned potential and then loosely by DFT, which in a few left the potential's cell as it was.", "The energies of the metals with a U, and of O₂, F₂ and Cl₂, each have a shift that is fitted to measured formation enthalpies.", "A label such as Cl1 counts that element's sites, in the structure's order.", "The formation energy is relative to Cu's fitted energy, α-rhombohedral B and Cl₂'s fitted energy.", "Our list of phases has no other structure of this formula, so none was compared.", "r²SCAN+U+rVV10 can choose the wrong magnetic order, or give one to a crystal that really has none."], "caution": "Some of these results are doubtful; see the notes after them.", "values": {"formation_energy_eV_per_atom": -0.815, "energy_above_hull_meV_per_atom": 80, "band_gap_eV": 0.0, "states_at_fermi_level_per_eV_per_atom": 0.12, "unenhanced_sommerfeld_coefficient_mJ_per_K2_per_mol_of_atoms": 0.27, "density_g_per_cm3": 2.78, "volume_Å3_per_atom": 23.24, "magnetic_order": "antiferromagnetic", "kind_of_order_is_decided_in_this_method": false, "net_moment_μB_per_formula_unit": 0.0, "dimensions_of_bonding": 3, "is_polar": false, "nearest_neighbours_Å": {"B–Cl": 1.86, "Cu–Cl": 2.19}, "neighbours": {"Cu": "4 Cl (1 at 2.19, 1 at 2.22 and 2 at 2.38 Å) [CuCl₄ tetrahedron, angles 100 to 122°]", "B": "4 Cl at 1.86 Å", "Cl1": "2 Cu at 2.19 and 2.22 Å (108° apart)", "Cl2": "1 B at 1.86 Å and 1 Cu at 2.38 Å (B–Cl–Cu 112°)"}, "shortest_distances_of_other_pairs_Å": {"Cu–Cu": 3.57}, "lowest_mixture_of_other_formulas": [{"formula": "BCl3", "space_group": "P6_3/m", "share_of_atoms": 0.444, "formation_energy_eV_per_atom": -1.088, "structure_is_from": "the Materials Project"}, {"formula": "CuCl2", "space_group": "C2/m", "share_of_atoms": 0.333, "formation_energy_eV_per_atom": -0.754, "structure_is_from": "the Materials Project"}, {"formula": "CuCl", "space_group": "F-43m", "share_of_atoms": 0.222, "formation_energy_eV_per_atom": -0.718, "structure_is_from": "the Materials Project"}], "energy_above_that_mixture_meV_per_atom": 80}, "structure": {"cell": {"a": 6.237, "b": 11.734, "c": 11.431}, "sites": [["Cu", "8j", 0.0052, 0.1758, 0], ["B", "4a", 0, 0, 0.25], ["Cl", "8j", 0.1456, 0.6532, 0], ["Cl", "16k", 0.1805, 0.0906, 0.34]], "relaxed_in": "r²SCAN+U+rVV10 (U = 3 eV on Cu)", "before_relaxation": {"source": "a calculated one from the Alexandria database", "space_group": "C2/c", "cell": {"a": 13.135, "b": 12.604, "c": 6.56, "beta": 119.39}, "sites": [["Cu", "8f", 0.2422, 0.0693, 0.4804], ["B", "4e", 0, 0.2575, 0.25], ["Cl", "8f", 0.0904, 0.3417, 0.5111], ["Cl", "8f", 0.0912, 0.1734, 0.1682], ["Cl", "8f", 0.2383, 0.0845, 0.8112]]}}, "notes_on_the_results": {"notes": ["The states at the Fermi level are averaged over about 0.1 eV. Its bands overlap so little that this average may be what gives it most of them, so they and the Sommerfeld coefficient are only rough.", "The crystal's relaxation began in space group C2/c with 18 atoms in the primitive cell, and ended within 0.03 Å of the higher symmetry of space group Ibam.", "Through its 4 Cl, Cu shares corners with 2 Cu (Cu–Cl–Cu 108°) and 2 B. Through its 4 Cl, B shares corners with 4 Cu.", "The magnetic order is undecided, since the lowest states are too close to rank with confidence.", "Occupations of the d shells' natural orbitals, out of 1 for each spin, with U = 3 eV on Cu: Cu, majority 1.00 × 2, 0.99 × 3 and minority 1.00 × 2, 0.99 × 2, 0.69.", "The electrons with a U may settle in several states, and this is the lowest that a search found in this cell.", "Any gap is under 0.05 eV, as the valence and conduction bands touch or nearly do.", "The crystal comes out as a metal with its U, which suits insulators: a U favours moments, and an order of charges or orbitals that would open a gap can be missed."]}, "run_times": {"relaxation_and_ground_state": ["The learned potential PET-MAD, first guess at the structure, which DFT may not use (18 atoms): 15 s on 4 vCPUs (AMD EPYC).", "r²SCAN+U+rVV10 single point, 23 runs (spin-polarised): from 9 s (18 atoms, 24 k-points) to 88 s (72 atoms, 20 k-points, light settings) on 16 vCPUs (Intel Xeon), summing to 9.0 min.", "r²SCAN+U+rVV10 single point, 3 runs (18 atoms, light settings): from 25 s (45 k-points) to 36 s (18 k-points, spin-polarised) on 4 vCPUs (Intel Xeon), summing to 91 s.", "r²SCAN+U+rVV10 search for the lowest filling of the orbitals, 2 runs (18 atoms, 12 k-points, spin-polarised, light settings): 62 s to 22 min each on 4 vCPUs (Intel Xeon).", "r²SCAN+U+rVV10 relaxation, 11 runs (18 atoms): from 22 s (96 k-points, 3 steps) to 75 s (45 k-points, spin-polarised, 7 steps) on 16 vCPUs (Intel Xeon), summing to 8.2 min.", "r²SCAN+U+rVV10 single point with band energies, 2 runs (18 atoms, 245 k-points, spin-polarised): 1.7 min (bands at 56 k-points) and 2.6 min (bands at 185 k-points) on 16 vCPUs (Intel Xeon).", "Together these used 7.4 vCPU-hours."]}}